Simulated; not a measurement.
{"formula": "C16H14N4O4", "space_group": "P-1", "property": "refractive index and optical absorption", "method": {"name": "r²SCAN+rVV10 by independent particles, moved to HSE06's gap, without excitons, local fields, phonons or spin–orbit coupling", "program": "dft", "known_error": "In our tests on three crystals of molecules or rare-gas atoms the refractive index was 6 to 9% too high, partly because their relaxed cells are denser than the measured ones."}, "notes": ["Local fields, which are strong in a molecule or a molecular ion, would lower the index most along its bonds, and can halve the birefringence, though they hardly changed a carbonate's.", "The onsets rest on HSE06's gap, which is too narrow in such crystals, and leave out excitons, which lower a real edge and so take back much of that error, or reverse it. In our two tests, that gap lay 0.3 and 0.4 eV above the measured edge of absorption.", "Coordinates of k are in the reciprocal axes of the conventional cell."], "caution": "The crystal's structure or ground state is in some doubt; see the notes after the results.", "values": {"refractive_index_at_long_wavelengths": 1.94, "electronic_permittivity": 3.78, "refractive_index_at_589_nm": 2.37, "refractive_index_at_589_nm_by_polarisation": {"at 31° from a": 1.94, "at 28° from c": 2.25, "at 47° from b": 2.84}, "birefringence_at_long_wavelengths": 0.617, "birefringence_at_589_nm": 0.901, "abbe_number": null, "onset_of_direct_absorption_at_1_per_μm_eV": 2.13, "onset_above_band_gap_eV": 0.04, "onset_of_direct_absorption_at_10_per_μm_eV": 2.19, "direct_absorption_at_589_nm_per_μm": 0, "efficiency_of_an_ideal_solar_cell_0.5_μm_thick_by_direct_absorption_percent": 14.2}, "structure": {"cell": {"a": 6.892, "b": 10.037, "c": 11.114, "alpha": 72.4, "beta": 83.26, "gamma": 69.48}, "sites": [["C", "2i", 0.1109, 0.3007, 0.4192], ["C", "2i", 0.1311, 0.1675, 0.4011], ["C", "2i", 0.1226, 0.657, 0.2408], ["C", "2i", 0.1344, 0.4181, 0.317], ["C", "2i", 0.1764, 0.1494, 0.2796], ["C", "2i", 0.1796, 0.3981, 0.1939], ["C", "2i", 0.1997, 0.2616, 0.1766], ["C", "2i", 0.2005, 0.525, 0.096], ["C", "2i", 0.2875, 0.0364, 0.8698], ["C", "2i", 0.2866, 0.763, 0.8703], ["C", "2i", 0.291, 0.6229, 0.8702], ["C", "2i", 0.3233, 0.8615, 0.7586], ["C", "2i", 0.3346, 0.5814, 0.757], ["C", "2i", 0.3647, 0.821, 0.6467], ["C", "2i", 0.3703, 0.6815, 0.6467], ["C", "2i", 0.3916, 0.3957, 0.6531], ["H", "2i", 0.0708, 0.3216, 0.5107], ["H", "2i", 0.1082, 0.078, 0.4781], ["H", "2i", 0.0995, 0.7629, 0.2571], ["H", "2i", 0.1344, 0.0372, 0.9095], ["H", "2i", 0.2302, 0.2398, 0.0852], ["H", "2i", 0.2513, 0.7921, 0.9578], ["H", "2i", 0.2832, 0.4173, 0.9602], ["H", "2i", 0.2971, 0.1471, 0.8489], ["H", "2i", 0.2786, 0.4644, 0.5786], ["H", "2i", 0.406, 0.9589, 0.9384], ["H", "2i", 0.3929, 0.2819, 0.6784], ["H", "2i", 0.3951, 0.8972, 0.5604], ["H", "2i", 0.4006, 0.6521, 0.5589], ["H", "2i", 0.4535, 0.6012, 0.3785], ["O", "2i", 0.1878, 0.9071, 0.3561], ["O", "2i", 0.2274, -0.0066, 0.1543], ["O", "2i", 0.3224, 0.9994, 0.7532], ["O", "2i", 0.3351, 0.4429, 0.7653], ["N", "2i", 0.1101, 0.5485, 0.34], ["N", "2i", 0.1649, 0.6528, 0.121], ["N", "2i", 0.1987, 0.0078, 0.2618], ["N", "2i", 0.2562, 0.5159, 0.9768]], "relaxed_in": "r²SCAN+rVV10", "starting_structure": "a measured one from the Crystallography Open Database"}, "ground_state": {"method": "r²SCAN+rVV10", "program": "dft", "energy_above_hull_meV_per_atom": 324, "magnetic_order": "none"}, "notes_on_the_results": {"notes": ["Every transition is moved up by 0.74 eV, which makes the least direct gap 2.13 eV, as in HSE06. The band gap in HSE06 is 2.09 eV, and without phonons nothing is absorbed between the two.", "The transition across r²SCAN+rVV10's least direct gap, at a point near k = (0.41, 0.23, −0.25), is forbidden or nearly so: its Kane energy 2|p|²/m is under 0.01 eV. The first transition at that point whose mean Kane energy is 1 eV or more lies 2.79 eV higher. But absorption is strong just above that gap, so the transition across the least direct gap doesn't describe the edge.", "The polarisations' onsets lie close together: their spread, from where one reaches 1 per μm to where all do, is 0.05 eV.", "Up to 9 eV, the mean ε₂, smoothed by 0.1 eV, has peaks of 2.1 at 2.3 eV, 2.8 at 3.3 eV, 5.0 at 5.3 eV and 2.4 at 6.3 eV.", "The mean index doesn't rise from 656 nm to 486, where it is 2.13 and 1.86, so it has no Abbe number.", "Sunlight (AM1.5G) offers 12.7 mA/cm² above the band gap of 2.09 eV, of which a film 500 nm thick on a mirror, with no reflection at its front, absorbs 8.7. With only the radiative loss of a perfect absorber with that gap, a film's efficiency would be 14.2%.", "The remaining notes are on the crystal's structure and ground state.", "Its volume ends 8% smaller than in the measured structure from which it began. The calculation leaves out thermal and zero-point expansion.", "In our tests on crystals of molecules, so narrow a gap in r²SCAN+rVV10 was typically 25 to 40% narrower than HSE06's, which may itself be too narrow."]}, "run_times": {"this_property": ["HSE06 single point with band energies (76 atoms, 18 k-points, bands at 7 k-points): 91 s on 32 vCPUs (Intel Xeon).", "r²SCAN+rVV10 single point with independent-particle optics (76 atoms, 36 k-points, 295 bands, k·p interpolation between the k-points): 61 s on 16 vCPUs (AMD EPYC).", "r²SCAN+rVV10 single point with independent-particle optics (76 atoms, 36 k-points, 1 k-point for the optics, 90 empty bands): 52 s on 16 vCPUs (AMD EPYC).", "Together these used 79 vCPU-minutes."]}}